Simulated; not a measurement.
{"material": "amorphous Zn₆₃Ga₂₂Si₁₅ oxide", "family": "amorphous oxide semiconductors", "design": {"base": "Zn", "second": "Ga", "second_percent": 22, "third": "Si", "third_percent": 15, "fourth": null, "fourth_percent": 0}, "nominal_atomic_percent": {"Ga": 9.73, "O": 55.75, "Si": 6.64, "Zn": 27.88}, "method": "One cell of this glass, which learned potentials quenched from the melt and DFT then relaxed. One cell's values scatter about the glass's. Springs kept the hot anions from pairing. So fast a quench leaves more disorder than a real glass has, and the composition may really crystallise or unmix. VASP then calculated the cells in r²SCAN+rVV10 at one k-point, without spin. A cell counts as relaxed if no force is over 0.15 eV/Å. A learned potential proposes how the ions follow a strain or a field, and directions in which it slides are pinned. That can leave one cell's modulus a fifth too high. The moduli are Voigt's averages, an upper bound. Neighbours are counted within 1.32 times the cation's usual distance to its three nearest anions, and their means are over the cations. The mean bond length averages each kind of bond's median. The formation energy is from the elements' crystals and molecules, whose runs had their own cutoff and k-meshes, with no correction. The electrons' responses are plain r²SCAN's. ε∞ is from our DFT code, by perturbation theory on a 3×3×3 mesh, with the cells as VASP had relaxed them. The ions' part of κ is VASP's, with Born charges from a finite field at one k-point. The spectrum is VASP's, of independent electrons on a 3×3×3 mesh, with the empty bands raised by HSE06's shift. Tauc's line is fitted where α is 30,000 to 200,000 per cm, and no gap is given where it ends well below the cells' lowest transitions. The index is at 633 nm, from our DFT code's ε∞, with that spectrum's dispersion.", "check_against_measurements": {"summary": "Against measurements on dense films and bulk glasses of oxides and oxynitrides, this method's mean error, and its root-mean-square error in a change, were: density 1% low and 5% (45 cases); Young's modulus 18% low and 21% (29 cases); index 1% high and 3% (34 cases); dielectric constant κ 3% low and 37% (76 cases); Tauc gap 13% low and 23% (31 cases, and 1 with no value). Over amorphous materials of all sorts, they were 1% high and 2% for 50 bond lengths, and 1% high and 13% for 53 coordination numbers. No formation energy or thermal conductivity was compared. Those cases had ε∞ from VASP's finite field at one k-point, so the index and κ with our DFT code's ε∞ haven't been compared with measurements.", "properties": {"density": {"bar": "met", "least_change_taken_as_resolved": "12%"}, "Young's modulus": {"bar": "missed, with an error in a change of 21% (23% among films), against a bar of 11% and 64% for predicting no change", "least_change_taken_as_resolved": "26%"}, "refractive index": {"bar": "missed, with an error in a change of 4.1% among films, against a bar of 3.5% and 19% for predicting no change", "least_change_taken_as_resolved": "7%"}, "dielectric constant κ": {"bar": "missed, with an error in a change of 37% (45% among films), against a bar of 15% and 90% for predicting no change", "least_change_taken_as_resolved": "57%"}, "mean bond length": {"bar": "missed, with an error in a change of 2.7% among films, against a bar of 2% and 22% for predicting no change", "least_change_taken_as_resolved": "4%"}, "mean coordination number": {"bar": "missed, with an error in a change of 13% (15% among films), against a bar of 10% and 69% for predicting no change", "least_change_taken_as_resolved": "17%"}}}, "atoms_in_the_cell": {"Ga": 10, "O": 55, "Si": 6, "Zn": 28}, "density_g_per_cm3": 5.008, "youngs_modulus_gpa": 96.188, "mean_coordination": 4.227, "mean_bond_length_angstrom": 1.905, "formation_energy_ev_per_atom": -1.932, "static_dielectric_constant": 12.239, "refractive_index": 1.924, "bulk_modulus_gpa": 99.071, "shear_modulus_gpa": 35.94, "electronic_dielectric_constant": 3.583, "hse06_gap_between_levels_at_gamma_ev": 3.271, "failures": [], "structure_from_the_learned_potential": {"cubic_cell_side_angstrom": 10.639, "positions_angstrom": {"Ga": [[8.094, 8.758, 6.669], [0.947, 7.623, 5.875], [5.587, 6.265, 1.182], [2.945, 2.688, 3.023], [7.514, 4.315, 0.028], [6.338, 0.226, 7.766], [5.731, 3.5, 7.914], [3.297, 8.407, 0.968], [9.981, 1.103, 5.662], [6.055, 7.696, 4.044]], "O": [[5.919, 4.46, 0.946], [1.599, 6.511, 4.571], [9.4, 5.092, 3.764], [0.769, 5.937, 1.616], [9.438, 8.553, 2.572], [3.812, 6.693, 1.594], [1.255, 7.336, 7.605], [6.147, 7.112, 10.338], [4.464, 8.804, 4.148], [10.16, 7.604, 10.302], [0.593, 10.28, 8.895], [1.887, 9.233, 5.318], [8.491, 0.508, 2.313], [1.387, 2.159, 9.052], [2.638, 8.342, 9.94], [8.629, 10.443, 5.482], [4.342, 3.462, 9.067], [1.987, 8.649, 2.276], [8.058, 10.15, 8.042], [9.908, 3.885, 9.746], [5.661, 1.467, 0.806], [8.317, 2.859, 0.93], [9.639, 1.311, 9.772], [1.95, 5.336, 9.724], [7.218, 3.652, 3.901], [5.848, 4.77, 6.581], [4.686, 9.636, 1.176], [0.265, 2.322, 1.211], [1.425, 3.451, 3.787], [6.963, 9.234, 3.153], [0.184, 0.296, 4.057], [3.397, 0.703, 10.271], [9.75, 1.896, 7.388], [4.694, 6.272, 4.523], [7.932, 9.25, 0.539], [3.316, 10.16, 7.307], [8.528, 5.751, 0.559], [8.633, 4.427, 6.202], [5.879, 1.857, 7.012], [4.267, 7.36, 7.503], [6.126, 9.72, 6.333], [9.847, 8.19, 5.95], [3.055, 3.435, 1.291], [7.713, 7.377, 8.041], [5.642, 10.325, 9.379], [2.734, 4.633, 6.932], [6.613, 6.568, 2.671], [1.004, 0.786, 6.695], [2.865, 0.958, 2.4], [3.136, 0.883, 5.084], [5.805, 1.144, 3.73], [7.278, 7.493, 5.407], [7.279, 3.835, 8.907], [9.474, 2.518, 4.527], [4.086, 3.372, 4.325]], "Si": [[4.898, 0.229, 0.073], [9.729, 2.612, 0.12], [8.177, 9.552, 2.112], [8.646, 3.923, 4.641], [2.315, 10.616, 6.124], [0.261, 1.179, 8.395]], "Zn": [[4.552, 10.481, 3.015], [10.612, 5.621, 10.4], [8.131, 7.441, 10.152], [9.782, 9.24, 4.353], [2.451, 3.757, 8.634], [5.623, 4.592, 4.306], [4.837, 1.846, 5.332], [10.118, 1.608, 2.831], [8.942, 3.548, 7.942], [2.61, 10.068, 9.065], [3.148, 7.296, 3.673], [2.052, 1.836, 0.444], [8.532, 10.383, 9.833], [4.174, 5.77, 6.359], [4.707, 3.118, 0.255], [2.729, 6.775, 8.684], [0.665, 5.216, 3.393], [7.44, 5.962, 6.605], [0.33, 7.866, 1.476], [2.254, 3.939, 5.36], [4.387, 8.853, 6.195], [8.424, 6.029, 2.457], [1.864, 10.261, 3.408], [6.932, 10.594, 4.671], [0.338, 8.393, 8.827], [5.809, 7.492, 8.557], [6.997, 1.921, 2.31], [2.501, 5.275, 0.941]]}}, "structure_relaxed_by_dft": {"cubic_cell_side_angstrom": 10.585, "positions_angstrom": {"Ga": [[8.06, 8.734, 6.623], [0.954, 7.53, 5.835], [5.544, 6.17, 1.221], [2.936, 2.639, 3.026], [7.489, 4.315, 0.09], [6.313, 0.225, 7.708], [5.704, 3.507, 7.905], [3.256, 8.312, 0.975], [9.925, 1.117, 5.621], [5.998, 7.674, 4.045]], "O": [[5.901, 4.349, 1.047], [1.607, 6.377, 4.552], [9.322, 5.126, 3.734], [0.768, 5.922, 1.586], [9.297, 8.392, 2.555], [3.765, 6.612, 1.645], [1.229, 7.202, 7.566], [6.055, 6.953, 10.272], [4.396, 8.768, 4.101], [10.077, 7.601, 10.219], [0.546, 10.208, 8.851], [1.885, 9.161, 5.311], [8.497, 0.472, 2.282], [1.401, 2.122, 9.01], [2.583, 8.268, 9.893], [8.581, 10.389, 5.438], [4.311, 3.455, 9.049], [1.934, 8.602, 2.26], [8.037, 10.148, 8.007], [9.869, 3.885, 9.694], [5.764, 1.34, 0.663], [8.322, 2.857, 0.975], [9.6, 1.315, 9.73], [1.935, 5.293, 9.687], [7.171, 3.617, 3.894], [5.831, 4.733, 6.542], [4.682, 9.506, 1.152], [0.315, 2.315, 1.199], [1.4, 3.406, 3.758], [6.872, 9.22, 3.127], [0.195, 0.285, 4.028], [3.441, 0.658, 10.173], [9.688, 1.905, 7.35], [4.662, 6.265, 4.554], [7.828, 9.18, 0.511], [3.313, 10.146, 7.269], [8.501, 5.755, 0.599], [8.588, 4.456, 6.18], [5.83, 1.856, 6.998], [4.269, 7.386, 7.517], [6.085, 9.685, 6.266], [9.811, 8.145, 5.913], [3.084, 3.376, 1.287], [7.619, 7.421, 8.027], [5.562, 10.012, 9.247], [2.722, 4.653, 6.917], [6.571, 6.53, 2.694], [0.981, 0.769, 6.669], [2.883, 0.915, 2.35], [3.105, 0.891, 5.031], [5.765, 1.188, 3.673], [7.258, 7.466, 5.372], [7.247, 3.815, 8.908], [9.433, 2.543, 4.495], [4.053, 3.403, 4.313]], "Si": [[4.915, 0.109, 0.022], [9.71, 2.615, 0.127], [8.092, 9.487, 2.082], [8.594, 3.951, 4.615], [2.299, 10.57, 6.087], [0.247, 1.174, 8.346]], "Zn": [[4.571, 10.412, 2.968], [10.562, 5.617, 10.328], [8.047, 7.358, 10.063], [9.74, 9.19, 4.306], [2.421, 3.725, 8.577], [5.61, 4.606, 4.278], [4.805, 1.879, 5.311], [10.103, 1.64, 2.822], [8.895, 3.564, 7.896], [2.56, 9.982, 9.005], [3.123, 7.205, 3.639], [2.093, 1.792, 0.43], [8.558, 10.304, 9.8], [4.197, 5.784, 6.41], [4.733, 3.016, 0.258], [2.741, 6.703, 8.637], [0.618, 5.134, 3.31], [7.361, 5.98, 6.641], [0.325, 7.85, 1.405], [2.257, 4.097, 5.27], [4.336, 8.8, 6.145], [8.457, 6.277, 2.479], [1.886, 10.198, 3.398], [6.89, 0.012, 4.636], [0.302, 8.328, 8.704], [5.715, 7.885, 8.677], [7.005, 1.961, 2.304], [2.489, 5.188, 0.946]]}}, "run_times": ["r²SCAN response to a field in our DFT code, 4 runs (99 to 104 atoms): 22 to 31 s each on one H100."]}